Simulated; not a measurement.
{"formula": "NiS", "space_group": "P6_3/mmc", "property": "relaxed structure and ground state", "method": {"name": "rVV10", "program": "VASP 6.6.1", "in_general": "The crystal is relaxed with density functional theory in VASP, a plane-wave PAW code, using rVV10, a nonlocal van der Waals functional, with spin. DFT starts from a learned potential's guess (PET-MAD or PET-OMat) where that lies near the starting structure, and from the starting structure too where the guess goes far. A few collinear magnetic orders are tried wherever a moment survives, and the relaxation keeps the starting symmetry unless such an order lowers it. All this is at 0 K, for perfectly ordered crystals, without zero-point energy, spin–orbit coupling or a Hubbard U. VASP gives the energies, forces and stresses, and our own optimiser moves the atoms and the cell, with the stress corrected for the finite cutoff.", "caveats": ["This functional's exchange is a GGA's, which makes a magnetic insulator's gap far too narrow, or closes it. In our test rev-vdW-DF2 gave NiCl₂ 1.0 eV, where HSE06 gave 4.2.", "The ground state's runs didn't search the filling of the open d or f shell, so a state of lower energy, perhaps with a gap, may have been missed."]}, "notes": ["This functional's exchange is a GGA's, which makes a magnetic insulator's gap far too narrow, or closes it. In our test rev-vdW-DF2 gave NiCl₂ 1.0 eV, where HSE06 gave 4.2."], "values": {"volume_Å3_per_atom": 14.05, "density_g_per_cm3": 5.36, "formation_energy_eV_per_atom": -0.283, "band_gap_eV": 0.0, "magnetic_order": "antiferromagnetic", "net_spin_moment_μB_per_formula_unit": 0.0, "largest_atomic_spin_moment_μB": 0.61}, "structure": {"cell": {"a": 3.501, "c": 5.295}, "sites": [["Ni", "2a", 0, 0, 0], ["S", "2c", "1/3", "2/3", 0.25]], "relaxed_in": "rVV10", "starting_structure": "a measured one from the Crystallography Open Database", "before_relaxation": {"space_group": "P6_3/mmc", "cell": {"a": 3.439, "c": 5.351}, "sites": [["Ni", "2a", 0, 0, 0], ["S", "2c", "1/3", "2/3", 0.25]]}}, "measured": ["Measured at 300 K: a = 3.439 Å and c = 5.351 Å (Trahan et al., Physical Review B, 1970; COD 9009240). The relaxed volume is 2.5% larger."], "notes_on_the_results": {"notes": ["Relaxed NiS: space group P6_3/mmc, 4 atoms in the primitive cell, 14.05 Å³ per atom, 5.36 g/cm³", "Neighbours: Ni has 6 S at 2.42 Å and 2 Ni at 2.65 Å [NiS₆ octahedron]. S has 6 Ni at 2.42 Å.", "Formation energy: −0.283 eV per atom, from ferromagnetic fcc Ni (space group Fm-3m) and orthorhombic S₈ (space group Fddd).", "Magnetism: antiferromagnetic, with no net moment. Spins are opposed in all of the Ni–Ni pairs at 2.65 Å and in none at 3.50 Å. The spins form alternating (001) layers, 2.6 Å apart. The moments within atomic spheres, whose radii are about 0.4 of each atom's shortest bond and so grow with it, are Ni ±0.61 μB. DFT often gives a metal weak moments that the real one lacks, so these may not be real.", "This is the lowest state found from eight collinear starts. On the structure relaxed from parallel spins, rougher runs with fewer k-points give the states these energies in meV per Ni, by the share of Ni–Ni pairs that are opposed: this order (all at 2.63 Å and all at 4.37 Å), −4.9; no moments, 0. With each relaxed and with the full k-points, this state lies 6.2 meV per Ni below the state without moments.", "Band gap (rVV10): none, so it is a metal. The density of states at the Fermi level, averaged over about 0.1 eV, is 0.48 per eV per atom."]}, "run_times": {"this_calculation": ["VASP, rVV10 single point, 10 runs (light settings): from 18 s (4 atoms, 600 k-points) to 1.9 min (8 atoms, 300 k-points, spin-polarised) on 16 vCPUs, summing to 9.4 min.", "The learned potential PET-OMat, finite-difference Hessian to precondition DFT's relaxation, 5 runs (4 atoms): 10 to 12 s each on 4 vCPUs (AMD EPYC), summing to 55 s.", "VASP, rVV10 relaxation, 5 runs (4 atoms): from 61 s (486 k-points, 3 steps) to 5.8 min (2,250 k-points, spin-polarised, 4 steps) on 16 vCPUs, summing to 14 min.", "VASP, rVV10 single point with band energies (4 atoms, 2,250 k-points, bands at 254 k-points, spin-polarised): 2.0 min on 16 vCPUs (Intel Xeon).", "Together these used 6.8 vCPU-hours."]}}